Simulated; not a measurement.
{"formula": "NiCuIn3", "space_group": "Imma", "property": "electric field gradients and quadrupole couplings", "method": {"name": "r²SCAN", "program": "our DFT code", "known_error": "In our tests on 74 crystals, 83 quadrupole couplings of various elements lay typically 10% from the measured ones, and within 25% four times in five, though small ones can be far off."}, "notes": ["The gradients are for atoms at rest. Vzz is the tensor's principal value of largest size. A coupling is the size of eQVzz/h, for the isotope's tabulated quadrupole moment Q (Stone, IAEA, INDC(NDS)-0833, 2021). A site's number counts its element's sites in the structure's order.", "Spin–orbit coupling is left out, which can move the gradients at and beside In. In our tests it moved some heavy elements' by next to nothing, and Bi's in Bi₂Se₃ by over half."], "caution": "Some of these results are doubtful; see the notes after them.", "structure": {"cell": {"a": 4.402, "b": 12.704, "c": 13.139}, "sites": [["Ni", "4e", 0, 0.25, 0.0004], ["Ni", "4e", 0, 0.25, 0.3503], ["Cu", "8h", 0, 0.002, 0.6766], ["In", "8h", 0, 0.1213, 0.5052], ["In", "8h", 0, 0.1311, 0.1645], ["In", "8h", 0, 0.1332, 0.8365]], "relaxed_in": "r²SCAN", "starting_structure": "a calculated one from the Alexandria database"}, "values": {"sites": {"Ni1": {"Vzz_1e21_V_per_m2": -1.02, "asymmetry": 0.41, "isotope": "61Ni", "quadrupole_coupling_size_MHz": 3.98, "highest_NQR_line_MHz": 2.04}, "Ni2": {"Vzz_1e21_V_per_m2": 1.86, "asymmetry": 0.87, "isotope": "61Ni", "quadrupole_coupling_size_MHz": 7.28, "highest_NQR_line_MHz": 4.07}, "Cu": {"Vzz_1e21_V_per_m2": 0.58, "asymmetry": 0.74, "Vzz_axis": "at 30° to its shortest bond (to In)", "isotope": "63Cu", "quadrupole_coupling_size_MHz": 3.08, "highest_NQR_line_MHz": 1.67}, "In1": {"Vzz_1e21_V_per_m2": -9.5, "asymmetry": 0.97, "isotope": "115In", "quadrupole_coupling_size_MHz": 177, "highest_NQR_line_MHz": 27.2}, "In2": {"Vzz_1e21_V_per_m2": 9.53, "asymmetry": 0.36, "isotope": "115In", "quadrupole_coupling_size_MHz": 178, "highest_NQR_line_MHz": 29.3}, "In3": {"Vzz_1e21_V_per_m2": -13.2, "asymmetry": 0.58, "isotope": "115In", "quadrupole_coupling_size_MHz": 246, "highest_NQR_line_MHz": 39.8}}}, "ground_state": {"method": "r²SCAN", "program": "our DFT code", "energy_above_hull_meV_per_atom": 60, "magnetic_order": "none"}, "notes_on_the_results": {"notes": ["At Cu, a coarser mesh of k-points changes the gradient by 10%.", "By Löwdin's projections, Cu's d orbitals hold 9.74 electrons, and dxy + dx²−y² − (dxz + dyz)/2 − dz² is 0.00, with z along the axis of Vzz. These counts move charge from anions to cations, so they compare only between sites with like neighbours, and to about 0.03 electron. A positive imbalance makes Vzz more positive, but uneven p orbitals, which aren't counted, often outweigh it.", "The gradient at Ni1 and Ni2 is less sure than the known error says. In our repeats of gradients over 0.3 × 10²¹ V/m² that passed our other checks, our DFT code's and VASP's sizes differed by over a quarter at 17 of 48 sites of Ni and 12 of 44 of Ir, against 4% of all others.", "At Ni1, Ni2, In1, In2 and In3, a coarser mesh of k-points may change the gradient by up to a quarter, or by 0.04 × 10²¹ V/m² where it is small.", "Where the asymmetry is near 1, Vzz's sign and axis say little."]}, "run_times": {"this_property": ["Our DFT code, r²SCAN single point with electric field gradients, 2 runs (20 atoms): 34 s (288 k-points) and 69 s (576 k-points) on 16 vCPUs (Intel Xeon).", "Our DFT code, r²SCAN single point (20 atoms, 288 k-points): 51 s on 16 vCPUs (Intel Xeon).", "Together these used 41 vCPU-minutes."]}}